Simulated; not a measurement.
{"formula": "Lu2O3", "space_group": "C2/m", "property": "relaxed structure and formation energy", "method": {"name": "r²SCAN", "program": "dft", "known_error": "On oxides and halides in our tests, it missed measured formation enthalpies by 0.07 eV per atom and volumes by 1% on average. Its competing phases and elements may have used any of our builds. Put on one zero, their energies agreed within 0.13 meV per atom in nine of ten, but about one magnetic run in fifty ended in another state."}, "notes": ["A learned potential took the relaxation's first steps, and DFT finished it. No distortion of lower symmetry was looked for, except any that an order of spins or orbitals brings, so the crystal may be unstable against one.", "The hull is built from a list of measured and predicted phases of these elements, in the same method. Most of those were relaxed by a learned potential and then loosely by DFT, which in a few left the potential's cell as it was.", "A label such as Lu1 counts that element's sites, in the structure's order.", "The formation energy is relative to hcp Lu (ferromagnetic in r²SCAN, unlike the real metal; the moments lower that metal by about 25 meV per Lu atom) and O₂ molecules.", "The relaxed crystal is itself among the listed phases, one from the Materials Project.", "The gap in r²SCAN is typically 20 to 30% too narrow, by our tests."], "structure": {"cell": {"a": 13.755, "b": 3.387, "c": 8.413, "beta": 100.39}, "sites": [["Lu", "4i", 0.1352, 0, 0.4867], ["Lu", "4i", 0.1914, 0, 0.1374], ["Lu", "4i", 0.4678, 0, 0.1853], ["O", "2a", 0, 0, 0], ["O", "4i", 0.0305, 0, 0.657], ["O", "4i", 0.292, 0, 0.3779], ["O", "4i", 0.3257, 0, 0.0323], ["O", "4i", 0.3727, 0, 0.7194]], "relaxed_in": "r²SCAN", "before_relaxation": {"source": "a calculated one from the Materials Project", "space_group": "C2/m", "cell": {"a": 13.606, "b": 3.359, "c": 8.333, "beta": 100.31}, "sites": [["Lu", "4i", 0.1353, 0, 0.4871], ["Lu", "4i", 0.1913, 0, 0.137], ["Lu", "4i", 0.4676, 0, 0.1858], ["O", "2a", 0, 0, 0], ["O", "4i", 0.0304, 0, 0.657], ["O", "4i", 0.2926, 0, 0.3775], ["O", "4i", 0.3257, 0, 0.0319], ["O", "4i", 0.3729, 0, 0.7191]]}}, "values": {"formation_energy_eV_per_atom": -3.817, "energy_above_hull_meV_per_atom": 43, "cohesive_energy_eV_per_atom": 7.25, "band_gap_eV": 4.5, "gap_is_direct": false, "least_direct_gap_eV": 4.58, "density_g_per_cm3": 10.28, "volume_Å3_per_atom": 12.85, "magnetic_order": "none", "dimensions_of_bonding": 3, "is_polar": false, "nearest_neighbours_Å": {"Lu–O": 2.14}, "neighbours": {"Lu1": "7 O at 2.18 to 2.49 Å", "Lu2": "7 O (6 at 2.19 to 2.34 and 1 at 2.68 Å)", "Lu3": "6 O at 2.14 to 2.40 Å [LuO₆ octahedron, uneven bonds, angles 82 to 106°; 1 more O at 3.14 Å]", "O1": "6 Lu (4 at 2.40 and 2 at 2.68 Å)", "O2": "4 Lu (2 at 2.15, 1 at 2.21 and 1 at 2.38 Å)", "O3": "4 Lu (2 at 2.18, 1 at 2.24 and 1 at 2.49 Å)", "O4": "4 Lu (1 at 2.14, 1 at 2.19 and 2 at 2.20 Å)", "O5": "5 Lu (1 at 2.20, 2 at 2.34 and 2 at 2.41 Å)"}, "shortest_distances_of_other_pairs_Å": {"Lu–Lu": 3.17}, "lowest_mixture_of_other_formulas": [{"formula": "Lu7O12", "space_group": "R-3", "share_of_atoms": 0.95, "formation_energy_eV_per_atom": -3.431, "structure_is_by_analogy": true}, {"formula": "Lu", "share_of_atoms": 0.05}], "energy_above_that_mixture_meV_per_atom": -558}, "measured": ["Measured on Lu2O3 (cubic, Ia-3): band gap 5.8 eV.", "Measured on Lu2O3 (Ia-3): band gap 5.5 eV.", "Measured on Lu2O3 (Ia-3): band gap 5.79 eV (optical spectra).", "Measured on Lu2O3 (Ia-3): band gap 5.5 eV (optical edge).", "Measured on Lu2O3 (Ia-3): density 9.4 g/cm³ (powder).", "Measured on Lu2O3 (cubic, Ia-3): density 9.41 g/cm³ (298 K).", "Measured on Lu2O3 (bcc, Ia-3): density 9.42 g/cm³.", "Measured on Lu2O3 (C-type, Ia-3): formation enthalpy -1878 kJ/mol.", "Measured on Lu2O3 (C-type, Ia-3): formation enthalpy -1878 kJ/mol, or -3.893 eV/atom.", "Measured on Lu2O3 (Ia-3): formation enthalpy -1878.2 kJ/mol (298.15 K).", "Measured on Lu2O3 (I213): volume 13.94 Å³/atom (diffraction)."], "notes_on_the_results": {"notes": ["Through its 7 O, Lu1 shares a face with 1 Lu, edges with 7 Lu, and corners with 6 Lu. Through its 7 O, Lu2 shares a face with 1 Lu, edges with 8 Lu, and corners with 6 Lu. Through its 6 O, Lu3 shares edges with 9 Lu, and corners with 5 Lu (Lu–O–Lu 118 to 180°).", "The crystal lies 43 meV per atom above another structure of this formula, a measured one (COD 1537844) in space group Ia-3. That structure has a formation energy of −3.860 eV per atom and 13.9 Å³ per atom, and is listed with 40 atoms in its primitive cell. On its own mesh of k-points, that structure's gap is 4.1 eV in r²SCAN.", "No moments survive from a start with parallel spins.", "The band gap is indirect, from Γ to the zone-boundary point k = (1, 0, 0). The least direct gap lies at Γ. Here k is in the reciprocal axes of the conventional cell."]}, "run_times": {"relaxation_and_ground_state": ["The learned potential PET-MAD, first guess at the structure, which DFT may not use (15 atoms): 18 s on 4 vCPUs (Intel Xeon).", "r²SCAN single point, 2 runs (15 atoms): 19 s (60 k-points, spin-polarised) and 33 s (240 k-points) on 4 vCPUs (Intel Xeon).", "r²SCAN relaxation (15 atoms, 60 k-points, 5 steps): 7 s on 16 vCPUs (AMD EPYC).", "r²SCAN single point with band energies (15 atoms, 60 k-points, bands at 102 k-points): 8 s on 16 vCPUs (AMD EPYC).", "r²SCAN single point with band energies (15 atoms, 60 k-points, bands at 11 k-points): 12 s on 4 vCPUs (Intel Xeon 6975P-C).", "Together these used 9.5 vCPU-minutes."]}}